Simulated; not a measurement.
{"material": "Fm-3m LaTe(100) on Pnma NiGe(001)", "family": "joints between two conductors", "design": {"substrate": "NiGe", "film": "LaTe", "fit": 1}, "method": "One abrupt interface between two stoichiometric slabs in vacuum, at 0 K, with the film strained to the substrate. Indices are on the axes of each space group's standard setting. Each crystal was relaxed beforehand in r²SCAN+rVV10 in VASP. The learned potential PET-MAD ranked its faces and endings, and with D3 chose the arrangement, and but for magnetic metals and some other magnets set the film's thinning and inner displacements and each slab's far face, which DFT holds as they are. r²SCAN+rVV10 in our DFT code (PAW, 480 eV, dipole correction) relaxed up to 6 Å on each side of the interface, and the same atoms of each slab alone, for up to three pairs of endings. The values are those of the pair with the highest work of separation less the cost of its two cuts, which is the potential's less what the bare slabs gain in DFT.", "check_against_measurements": {"summary": "The works were compared with published values for 30 pairs. The 6 pairs of solid elements, whose values rest on estimated surface energies, were 0.27 J/m² off (root mean square), but the 24 of a metal on a carbide, nitride or boride, mostly measured as liquid drops and then raised by 28% (the median by which the solid metals' calculated surface energies exceed their liquids' measured surface tensions), were 1.3 J/m² too high on average, and their differences hardly beat predicting none (1.15 against 1.26 J/m²). The work functions of 41 faces, nearly all of elements, were 0.31 eV off, and 0.11 eV too low on average. Works between other compounds, and the distance, are unchecked. About a fifth of the library was added after this comparison: most of its magnets, ordered alloys and semimetals, every crystal of over 24 atoms, and those with Pr, Nd or a noble gas.", "properties": {"work of separation": {"bar": "missed, with an error in a change of 1.18 J/m², against a bar of 0.45 and 1.44 for predicting no change", "least_change_taken_as_resolved": "1.45 J/m²"}, "contact potential": {"bar": "missed, with an error in a change of 0.41 eV, against a bar of 0.30 and 0.82 for predicting no change", "least_change_taken_as_resolved": "0.45 eV"}}}, "warnings": ["Nothing tests how far the two crystals would react in time, or whether this interface could be grown. Other faces, endings or oxygen contents can give very different values."], "caution": "Some of these results are doubtful; see the notes after them.", "substrate": {"formula": "NiGe", "space_group": "Pnma", "lattice_lengths_A": [5.315, 3.426, 5.777], "face": "(001)", "cells_in_the_ending": 1, "outer_planes_before_relaxing": "Ge, Ni at 0.6 Å, Ni at 1.3 Å, Ge at 1.9 Å", "on_the_relaxed_bare_face": "each element's outermost atom lies at a depth of 0.0 Å for Ge and 0.8 Å for Ni", "bare_work_function_eV": 4.56}, "film": {"formula": "LaTe", "space_group": "Fm-3m", "lattice_lengths_A": [6.466, 6.466, 6.466], "face": "(100)", "cells_in_the_ending": 1, "outer_planes_before_relaxing": "LaTe, LaTe at 3.2 Å", "on_the_relaxed_bare_face": "each element's outermost atom lies at a depth of 0.0 Å for Te and 0.4 Å for La", "note": "The lattice lengths are the unstrained crystal's, and the bare levels the strained film's.", "bare_work_function_eV": 2.73}, "fit": "5 cells of LaTe(100) on 6 of NiGe(001), with [031] along [010], in 109.3 Å² and 136 atoms; the film is strained by +4.0% and +0.5% in the plane and −0.4% along its normal", "values": {"work_of_separation_J_per_m2": 1.55, "shortest_distance_across_A": 2.74, "contact_potential_eV": -1.83}, "standard_errors": {}, "definitions": {"work_of_separation_J_per_m2": "The energy to part the interface into two relaxed slabs, with the film still strained.", "shortest_distance_across_A": "The shortest distance between an atom of the substrate and one of the film.", "contact_potential_eV": "The film's work function less the substrate's, on the bare faces that join."}, "search": ["the learned potential PET-MAD, with D3's dispersion, relaxed 32 placings, and has a work of separation of 1.55 J/m² for this one", "NiGe ends, before relaxing and in one cell of its face, in Ge, Ni at 0.6 Å, Ni at 1.3 Å, Ge at 1.9 Å", "LaTe ends, before relaxing and in one cell of its face, in LaTe, LaTe at 3.2 Å"], "other_endings": [], "bonding": "shortest distance across 2.74 Å (La–Ni, the film's atom first); contacts within 1.17 times their covalent radii and 0.7 Å of both atoms' shortest: La–Ni 7.3 per nm² at 2.74–3.58 Å, La–Ge 9.2 per nm² at 2.89–3.56 Å, Te–Ge 0.9 per nm² at 2.99 Å", "structure": {"cell_A": [[10.277, 0.0, 0.0], [0.0, 10.63, 0.0], [0.0, 0.0, 36.0]], "symbols": "Ge Ni Ni Ge Ge Ni Ni Ge Ge Ni Ni Ge Ge Ni Ni Ge Ge Ni Ni Ge Ge Ni Ni Ge Ge Ni Ni Ge Ge Ni Ni Ge Ge Ni Ni Ge Ge Ni Ni Ge Ge Ni Ni Ge Ge Ni Ni Ge Ge Ni Ni Ge Ge Ni Ni Ge Ge Ni Ni Ge Ge Ni Ni Ge Ge Ni Ni Ge Ge Ni Ni Ge Ge Ni Ni Ge Ge Ni Ni Ge Ge Ni Ni Ge Ge Ni Ni Ge Ge Ni Ni Ge Ge Ni Ni Ge La Te La Te La Te La Te La Te La Te La Te La Te La Te La Te La Te La Te La Te La Te La Te La Te La Te La Te La Te La Te", "substrate_atoms": 96, "positions_from_the_learned_potential_A": [[0.86, 1.62, 6.55], [2.57, 0.12, 7.1], [2.57, 2.71, 7.68], [0.86, 4.29, 8.2], [2.57, 1.05, 9.31], [0.86, 2.65, 9.88], [0.86, 5.28, 10.52], [2.57, 3.68, 11.16], [0.87, 1.64, 12.13], [2.58, 0.02, 12.78], [2.56, 2.7, 13.39], [0.86, 4.31, 13.94], [2.47, 1.02, 15.0], [0.97, 2.74, 15.64], [0.78, 5.36, 16.1], [2.54, 4.15, 16.87], [0.86, 6.93, 6.55], [2.57, 5.44, 7.1], [2.57, 8.03, 7.68], [0.86, 9.6, 8.2], [2.57, 6.37, 9.31], [0.86, 7.96, 9.88], [0.86, 10.6, 10.52], [2.57, 8.99, 11.16], [0.85, 6.93, 12.17], [2.61, 5.37, 12.78], [2.6, 7.96, 13.42], [0.86, 9.53, 13.99], [2.75, 6.41, 15.2], [0.86, 7.85, 15.57], [0.99, 10.42, 16.23], [2.59, 8.71, 16.96], [4.29, 1.62, 6.55], [6.0, 0.12, 7.1], [6.0, 2.71, 7.68], [4.29, 4.29, 8.2], [6.0, 1.05, 9.31], [4.28, 2.65, 9.88], [4.28, 5.28, 10.52], [6.0, 3.68, 11.16], [4.27, 1.63, 12.14], [5.96, 0.05, 12.79], [5.97, 2.62, 13.46], [4.29, 4.27, 14.03], [5.88, 1.04, 15.27], [4.04, 2.63, 15.65], [4.55, 5.22, 16.24], [5.87, 3.35, 16.86], [4.29, 6.93, 6.55], [6.0, 5.44, 7.1], [6.0, 8.03, 7.68], [4.29, 9.6, 8.2], [6.0, 6.37, 9.31], [4.28, 7.96, 9.88], [4.28, 10.6, 10.52], [6.0, 8.99, 11.16], [4.3, 6.95, 12.14], [6.02, 5.33, 12.79], [6.0, 8.03, 13.38], [4.29, 9.58, 14.07], [6.08, 6.36, 15.0], [4.56, 7.98, 15.72], [3.99, 10.51, 16.33], [6.05, 9.42, 16.97], [7.71, 1.62, 6.55], [9.42, 0.12, 7.1], [9.42, 2.71, 7.68], [7.71, 4.29, 8.2], [9.42, 1.05, 9.31], [7.71, 2.65, 9.88], [7.71, 5.28, 10.52], [9.42, 3.68, 11.16], [7.71, 1.63, 12.17], [9.46, 0.04, 12.77], [9.45, 2.66, 13.43], [7.7, 4.18, 14.06], [9.6, 1.08, 15.17], [7.76, 2.51, 15.7], [7.47, 5.08, 16.32], [9.41, 3.85, 16.78], [7.71, 6.93, 6.55], [9.42, 5.44, 7.1], [9.42, 8.03, 7.68], [7.71, 9.6, 8.2], [9.42, 6.37, 9.31], [7.71, 7.96, 9.88], [7.71, 10.6, 10.52], [9.42, 8.99, 11.16], [7.7, 6.95, 12.13], [9.36, 5.34, 12.79], [9.38, 7.97, 13.42], [7.71, 9.65, 13.95], [9.19, 6.42, 15.18], [7.53, 8.07, 15.59], [7.85, 10.59, 16.16], [9.43, 8.89, 16.78], [3.62, 5.42, 29.07], [4.65, 8.61, 29.45], [4.64, 8.62, 26.15], [3.61, 5.43, 26.01], [3.6, 5.4, 22.85], [4.64, 8.62, 22.81], [4.52, 8.61, 19.35], [3.72, 5.51, 19.69], [5.67, 1.17, 29.07], [6.7, 4.36, 29.45], [6.69, 4.37, 26.15], [5.66, 1.18, 26.01], [5.66, 1.19, 22.91], [6.72, 4.38, 22.79], [6.87, 4.42, 19.4], [5.64, 1.21, 19.79], [9.79, 3.3, 29.07], [0.54, 6.49, 29.45], [0.53, 6.49, 26.15], [9.78, 3.31, 26.01], [9.81, 3.3, 22.86], [0.54, 6.47, 22.81], [0.58, 6.63, 18.51], [9.96, 3.15, 19.66], [1.56, 9.68, 29.07], [2.59, 2.24, 29.45], [2.58, 2.24, 26.15], [1.55, 9.68, 26.01], [1.55, 9.69, 22.92], [2.59, 2.24, 22.82], [2.73, 1.59, 18.32], [1.36, 9.65, 19.84], [7.73, 7.55, 29.07], [8.76, 0.11, 29.45], [8.75, 0.12, 26.15], [7.72, 7.56, 26.01], [7.75, 7.57, 22.89], [8.73, 0.13, 22.77], [8.63, 0.12, 18.97], [7.75, 7.55, 19.73]], "relaxed_positions_A": [[0.86, 1.62, 6.55], [2.57, 0.12, 7.1], [2.57, 2.71, 7.68], [0.86, 4.29, 8.2], [2.57, 1.05, 9.31], [0.86, 2.65, 9.88], [0.86, 5.28, 10.52], [2.57, 3.68, 11.16], [0.86, 1.64, 12.14], [2.58, 0.02, 12.77], [2.55, 2.72, 13.41], [0.84, 4.34, 13.96], [2.47, 1.06, 15.04], [0.88, 2.76, 15.61], [0.79, 5.38, 16.11], [2.47, 4.07, 16.87], [0.86, 6.93, 6.55], [2.57, 5.44, 7.1], [2.57, 8.03, 7.68], [0.86, 9.6, 8.2], [2.57, 6.37, 9.31], [0.86, 7.96, 9.88], [0.86, 10.6, 10.52], [2.57, 8.99, 11.16], [0.84, 6.94, 12.17], [2.6, 5.36, 12.77], [2.59, 7.97, 13.42], [0.86, 9.57, 14.02], [2.74, 6.4, 15.21], [0.87, 7.87, 15.59], [1.0, 10.43, 16.23], [2.63, 8.73, 16.97], [4.29, 1.62, 6.55], [6.0, 0.12, 7.1], [6.0, 2.71, 7.68], [4.29, 4.29, 8.2], [6.0, 1.05, 9.31], [4.28, 2.65, 9.88], [4.28, 5.28, 10.52], [6.0, 3.68, 11.16], [4.28, 1.64, 12.15], [5.95, 0.04, 12.78], [5.98, 2.61, 13.49], [4.29, 4.29, 14.05], [5.9, 1.04, 15.33], [4.07, 2.65, 15.67], [4.53, 5.22, 16.26], [5.9, 3.38, 16.87], [4.29, 6.93, 6.55], [6.0, 5.44, 7.1], [6.0, 8.03, 7.68], [4.29, 9.6, 8.2], [6.0, 6.37, 9.31], [4.28, 7.96, 9.88], [4.28, 10.6, 10.52], [6.0, 8.99, 11.16], [4.3, 6.96, 12.14], [6.02, 5.32, 12.78], [6.0, 8.04, 13.39], [4.28, 9.62, 14.1], [6.07, 6.37, 15.02], [4.54, 7.98, 15.71], [4.0, 10.53, 16.34], [6.04, 9.4, 16.97], [7.71, 1.62, 6.55], [9.42, 0.12, 7.1], [9.42, 2.71, 7.68], [7.71, 4.29, 8.2], [9.42, 1.05, 9.31], [7.71, 2.65, 9.88], [7.71, 5.28, 10.52], [9.42, 3.68, 11.16], [7.7, 1.63, 12.17], [9.45, 0.03, 12.75], [9.43, 2.66, 13.43], [7.71, 4.22, 14.09], [9.59, 1.05, 15.17], [7.78, 2.53, 15.73], [7.48, 5.12, 16.32], [9.4, 3.87, 16.87], [7.71, 6.93, 6.55], [9.42, 5.44, 7.1], [9.42, 8.03, 7.68], [7.71, 9.6, 8.2], [9.42, 6.37, 9.31], [7.71, 7.96, 9.88], [7.71, 10.6, 10.52], [9.42, 8.99, 11.16], [7.7, 6.96, 12.13], [9.36, 5.34, 12.76], [9.39, 7.98, 13.43], [7.71, 9.69, 13.98], [9.2, 6.41, 15.19], [7.54, 8.08, 15.58], [7.86, 10.57, 16.21], [9.43, 8.87, 16.78], [3.65, 5.39, 29.09], [4.68, 8.58, 29.47], [4.67, 8.59, 26.17], [3.64, 5.4, 26.03], [3.63, 5.38, 22.82], [4.66, 8.58, 22.81], [4.55, 8.57, 19.34], [3.75, 5.41, 19.62], [5.71, 1.14, 29.09], [6.74, 4.33, 29.47], [6.73, 4.34, 26.17], [5.7, 1.15, 26.03], [5.68, 1.16, 22.9], [6.74, 4.35, 22.82], [6.94, 4.33, 19.4], [5.69, 1.16, 19.8], [9.82, 3.27, 29.09], [0.57, 6.46, 29.47], [0.56, 6.46, 26.17], [9.81, 3.27, 26.03], [9.83, 3.29, 22.87], [0.57, 6.47, 22.8], [0.6, 6.58, 18.57], [10.05, 3.12, 19.69], [1.6, 9.65, 29.09], [2.62, 2.2, 29.47], [2.61, 2.21, 26.17], [1.59, 9.65, 26.03], [1.57, 9.67, 22.91], [2.62, 2.21, 22.84], [2.76, 1.64, 18.45], [1.37, 9.62, 19.8], [7.76, 7.52, 29.09], [8.79, 0.08, 29.47], [8.78, 0.08, 26.17], [7.75, 7.53, 26.03], [7.77, 7.55, 22.85], [8.76, 0.11, 22.8], [8.64, 0.1, 19.0], [7.76, 7.49, 19.69]], "largest_force_eV_per_A": 0.038}, "notes_on_the_results": {"warnings": ["The joined cell has rearranged, moving an atom of La in LaTe by 1.4 Å, and another search could end elsewhere."]}, "run_times": ["structure search with the learned potential PET-MAD and D3 (136 atoms): 217 s on 16 vCPUs (AMD EPYC).", "r²SCAN+rVV10 relaxation of a slab in our DFT code, 3 runs (40 to 136 atoms): 28 to 517 s each on 16 vCPUs (AMD EPYC).", "r²SCAN+rVV10 single point of a slab in our DFT code (136 atoms): 397 s on 60 vCPUs (Intel Xeon).", "r²SCAN+rVV10 single point of a slab in our DFT code, 2 runs (40 to 96 atoms): 34 to 205 s each on 16 vCPUs (AMD EPYC)."]}